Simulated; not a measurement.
{"formula": "Sr2MnAlSe5", "space_group": "Cmc2_1", "property": "Bader charges", "method": {"name": "r²SCAN+rVV10, with Bader's analysis of the density", "program": "our DFT code", "known_error": "In our tests on over 100 crystals, our DFT code's and VASP's mean charges of an element differed by 0.01 e in the median, and by about 0.3 e at most, in perchlorates, where our DFT code's match a calculation with all the electrons."}, "notes": ["Sites are numbered by element in the order of the structure's list, and are given only where an element's atoms differ by 0.05 e or more.", "A Bader charge is not an oxidation state: in a salt it's usually smaller, and in an alloy it also counts how the atoms share the space.", "Our own script averages the atoms' charges, and gives any maximum of the density on a bond between two like atoms of a non-metal or metalloid to those atoms.", "Electrons between the atoms, as in an electride, count as an atom's unless the density has a maximum there.", "The remaining notes are on the crystal's structure and ground state.", "Without a U, r²SCAN+rVV10 can turn an insulating sulfide or selenide with moments into a metal, as r²SCAN did GaV₄S₈ in our tests, though most such metals had no gap in HSE06 either.", "r²SCAN+rVV10 can give a metal moments that are too large, or that the real one lacks, and can choose the wrong order."], "values": {"mean_charges_e": {"Sr": 1.51, "Mn": 1.21, "Al": 2.23, "Se": -1.29}, "charges_of_unlike_sites_e": {"Se1": -1.4, "Se2": -1.1, "Se3": -1.28, "Se4": -1.19, "Se5": -1.48}, "mean_basin_volumes_Å3": {"Sr": 18.9, "Mn": 12.0, "Al": 6.1, "Se": 33.7}}, "structure": {"cell": {"a": 3.993, "b": 17.791, "c": 12.639}, "sites": [["Sr", "4a", 0, 0.1164, 0], ["Sr", "4a", 0, 0.131, 0.3652], ["Mn", "4a", 0, 0.2106, 0.6536], ["Al", "4a", 0, 0.4349, 0.2463], ["Se", "4a", 0, 0.0543, 0.6377], ["Se", "4a", 0, 0.2872, 0.0204], ["Se", "4a", 0, 0.306, 0.3006], ["Se", "4a", 0, 0.3518, 0.6779], ["Se", "4a", 0, 0.5009, 0.405]], "relaxed_in": "r²SCAN+rVV10", "starting_structure": "a calculated one from the Alexandria database"}, "ground_state": {"method": "r²SCAN+rVV10", "program": "our DFT code", "energy_above_hull_meV_per_atom": 59, "magnetic_order": "ferromagnetic"}, "run_times": {"this_property": ["Our DFT code, r²SCAN+rVV10 single point with Bader charges (18 atoms, 300 k-points, spin-polarised): 3.9 min on 16 vCPUs (AMD EPYC)."]}}